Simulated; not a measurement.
{"formula": "YPtGa2Al4", "space_group": "P4/mmm", "property": "electric field gradients and quadrupole couplings", "method": {"name": "r²SCAN", "program": "dft", "known_error": "These runs use's own PAW data, which differ from the ground state's."}, "notes": ["The gradients are for atoms at rest. Vzz is the tensor's principal value of largest size. A coupling is the size of eQVzz/h, for the isotope's tabulated quadrupole moment Q (Stone, IAEA, INDC(NDS)-0833, 2021).", "Spin–orbit coupling is left out, which can move the gradients at and beside Pt. In our tests it moved some heavy elements' by next to nothing, and Bi's in Bi₂Se₃ by over half.", "We haven't compared a gradient at Pt with measurement, so the known error doesn't cover it."], "caution": "Some of these results are doubtful; see the notes after them.", "values": {"sites": {"Y": {"Vzz_1e21_V_per_m2": 4.28, "asymmetry": 0.0}, "Pt": {"Vzz_1e21_V_per_m2": 8.69, "asymmetry": 0.0, "Vzz_axis": "along c"}, "Ga": {"Vzz_1e21_V_per_m2": -1.32, "asymmetry": 0.0, "isotope": "69Ga", "quadrupole_coupling_size_MHz": 5.47, "highest_NQR_line_MHz": 2.73}, "Al": {"Vzz_1e21_V_per_m2": 2.24, "asymmetry": 0.66, "isotope": "27Al", "quadrupole_coupling_size_MHz": 7.95, "highest_NQR_line_MHz": 2.23}}}, "structure": {"cell": {"a": 4.172, "c": 8.35}, "sites": [["Y", "1a", 0, 0, 0], ["Pt", "1b", 0, 0, 0.5], ["Ga", "2h", 0.5, 0.5, 0.1436], ["Al", "4i", 0, 0.5, 0.329]], "relaxed_in": "r²SCAN", "starting_structure": "a guess, made by putting other elements into another crystal's structure, and relaxing or resizing it with learned potentials"}, "ground_state": {"method": "r²SCAN", "program": "dft", "energy_above_hull_meV_per_atom": 0, "magnetic_order": "none"}, "notes_on_the_results": {"notes": ["By Löwdin's projections in the DFT code, Pt's d orbitals hold 9.03 electrons, and dxy + dx²−y² − (dxz + dyz)/2 − dz² is −0.01, with z along the axis of Vzz. These counts move charge from anions to cations, so they compare only between sites with like neighbours, and to about 0.03 electron. A positive imbalance makes Vzz more positive, but uneven p orbitals, which aren't counted, often outweigh it.", "The gradient at Pt is what is left of large parts that cancel.", "At Y, Ga and Al, a coarser mesh of k-points may change the gradient by up to a quarter, or by 0.04 × 10²¹ V/m² where it is small."]}, "run_times": {"this_property": ["r²SCAN single point with electric field gradients (8 atoms, 2,700 k-points): 56 s on 4 vCPUs (Intel Xeon).", "r²SCAN single point with electric field gradients on a coarser k-mesh as a check (8 atoms, 1,210 k-points): 42 s on 4 vCPUs (Intel Xeon).", "r²SCAN single point (8 atoms, 576 k-points): 16 s on 4 vCPUs (AMD EPYC).", "Together these used 7.6 vCPU-minutes."]}}